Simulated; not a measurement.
{"formula": "Pd5AlSn", "space_group": "P4/mmm", "property": "Mössbauer parameters", "of": {"nucleus": "119Sn"}, "method": {"name": "r²SCAN", "program": "dft", "known_error": "In our tests its isomer shifts missed 27 measured ones by 0.12 mm/s on average, and its splittings were typically a quarter off, and too large for tin(II)."}, "notes": ["The parameters are for atoms at rest. Velocities are for the γ ray of 23.87 keV. The splitting has the sign of eQVzz, for the excited level's tabulated quadrupole moment Q of −132 mb (Stone, IAEA, INDC(NDS)-0833, 2021).", "The isomer shift is against CaSnO₃ or SnO₂, from the density at the nucleus by a straight line that is fitted to the measured shifts of 27 sites. How well it ranks similar crystals hasn't been tested.", "Spin–orbit coupling is left out, which can move the gradients at and beside Sn. In our tests it moved some heavy elements' by next to nothing, and Bi's in Bi₂Se₃ by over half."], "structure": {"cell": {"a": 3.984, "c": 7.257}, "sites": [["Pd", "1a", 0, 0, 0], ["Pd", "4i", 0, 0.5, 0.2535], ["Al", "1c", 0.5, 0.5, 0], ["Sn", "1b", 0, 0, 0.5]], "relaxed_in": "r²SCAN", "starting_structure": "a guess, made by putting other elements into a known structure and scaling its cell"}, "values": {"sites": {"Sn": {"isomer_shift_mm_per_s": 1.68, "quadrupole_splitting_mm_per_s": 0.74, "Vzz_1e21_V_per_m2": -8.98, "asymmetry": 0, "Vzz_axis": "along c"}}}, "ground_state": {"method": "r²SCAN", "program": "dft", "energy_above_hull_meV_per_atom": 85, "magnetic_order": "none"}, "notes_on_the_results": {"notes": ["By Löwdin's projections, Sn's valence shell holds 1.38 s and 2.63 p electrons, of which the p orbital along the axis of Vzz holds 0.96 electrons, and the two across it 0.83 each on average. These counts move charge from anions to cations, so they compare only between sites with like neighbours, and to about 0.03 electron. In our tests an imbalance of under 0.2 electron followed the gradient poorly. In a few test crystals an s electron was worth about +3.6 mm/s of shift, and a p electron −0.4."]}, "run_times": {"this_property": ["r²SCAN single point with electric field gradients (7 atoms, 3,388 k-points): 12 s on 16 vCPUs (AMD EPYC).", "r²SCAN single point with electric field gradients (7 atoms, 1,536 k-points): 19 s on 4 vCPUs (AMD EPYC).", "r²SCAN single point (7 atoms, 810 k-points): 19 s on 4 vCPUs (AMD EPYC).", "Together these used 5.7 vCPU-minutes."]}}